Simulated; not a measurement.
{"formula": "Ga4SnSb2Se", "space_group": "I-42m", "property": "point defect", "of": {"defect": "Ga vacancy"}, "method": {"name": "HSE06 supercell at one k-point, with the atoms held where r²SCAN+rVV10 left them after a search in PBEsol, and corrected for its size", "program": "VASP 6.6.1, with our DFT code for the band gap and the permittivities, our DFT code for the step to the valence-band top, our DFT code for the search for higher spins, and pydefect 0.10.1 for the correction", "known_error": "This sort of defect wasn't checked systematically, but donors' levels deeper than 0.1 eV were 0.3 eV from measured ones on average, and anion vacancies' 0.5 eV. Any check of this hybrid's levels against measurement, here or in the notes, used r²SCAN's step from the supercell's highest filled level to the valence-band top. None was repeated with the hybrid's own step, which is used here. That step is calculated in our DFT code, and is taken to be the same in VASP."}, "notes": ["Only the nearest neighbours are listed, so longer bonds may be left out.", "The remaining notes are on the crystal's structure and ground state.", "The ground state's two gaps alone don't show whether spin–orbit coupling has inverted the bands.", "With spin–orbit coupling a gap in r²SCAN+rVV10 is usually too narrow, unless the bands are inverted, so it needn't be nearer the real one than the gap without."], "caution": "Some of these results are doubtful; see the notes after them.", "structure": {"cell": {"a": 6.032, "c": 12.081}, "sites": [["Ga", "8i", 0.2473, 0.2473, 0.3778], ["Sn", "2a", 0, 0, 0], ["Sb", "4d", 0, 0.5, 0.25], ["Se", "2b", 0, 0, 0.5]], "relaxed_in": "r²SCAN+rVV10", "starting_structure": "a calculated one from the Alexandria database"}, "values": {"host_band_gap_eV": 0.67, "stable_charges": [1, 0, -1, -2], "transition_levels": [{"charges": "+1/0", "above_valence_band_eV": null, "below_conduction_band_eV": null}, {"charges": "0/-1", "above_valence_band_eV": null, "below_conduction_band_eV": null}, {"charges": "-1/-2", "above_valence_band_eV": 0.61, "below_conduction_band_eV": 0.06}]}, "ground_state": {"method": "r²SCAN+rVV10", "program": "our DFT code", "energy_above_hull_meV_per_atom": 47, "magnetic_order": "none"}, "notes_on_the_results": {"notes": ["Charges from +1 to −3 were calculated, in a supercell of 48 atoms whose images lie 11.3 Å apart. There, at one mean-value k-point, away from Γ, VASP relaxed 32 defect structures with PBEsol, and then, with r²SCAN+rVV10, the best at each charge that the defect held. A relaxation stops, often at its first step in the second functional, once it is predicted to gain under 4 meV more in the first or 8 meV in the second, and that gain is counted. One that runs out of steps may have up to 50 meV left. The size correction (after Kumagai and Oba) uses a static permittivity of 16.0 to 17.5 by axis, from our DFT code's perturbation theory with r²SCAN. That functional gives this crystal a direct gap of only 0.35 eV, so the permittivity is a rough one, from a coarse k-mesh that avoids the points of high symmetry.", "VASP then ran HSE06 on five of the defect's structures and on the perfect cell, with the atoms held. Those are the states that were stable in r²SCAN or might become so, and the hybrid hasn't tested any other charge. The valence-band top is the perfect cell's highest level, moved by HSE06's own step from its k-point to the true top, and the gap of 0.7 eV is HSE06's by our DFT code. These values leave out spin–orbit coupling, which narrows the ground state's gap by 0.12 eV. The step from the perfect cell's highest filled level to the valence-band top is 0.39 eV, by two HSE06 runs in our DFT code on r²SCAN+rVV10's structures: the perfect supercell at its one k-point, and the crystal's own cell on a k-mesh. Having only one k-point shifts that level, usually downwards through the exact exchange, and counting the step from it cancels that error.", "A carrier is widely spread in the hybrid. In so small a cell its exchange with itself and the size correction then make its level too deep, so that isn't settled. In our tests such acceptors came out 0.15 to 0.35 eV deeper than measured.", "A hybrid can put a charge's structures and spins in another order than r²SCAN+rVV10 does, and tends to favour bonds between anions. So any other one that r²SCAN+rVV10 had relaxed was to be repeated too, if by r²SCAN+rVV10's differences of energy it would come within 0.2 eV of being stable in HSE06, or within 0.8 eV where it has more such bonds than r²SCAN+rVV10's choice. That added one run, at a charge of −1, but that changes none of the stable states.", "As the Fermi level rises through the gap, the defect's charge goes from +1 to 0, then −1, then −2. (+1/0) isn't settled, and came out 0.19 eV above the valence-band top and 0.48 eV below the conduction-band bottom. (0/−1) isn't settled, and came out 0.21 eV above the valence-band top and 0.46 eV below the conduction-band bottom. (−1/−2) lies 0.61 eV above the valence-band top and 0.06 eV below the conduction-band bottom.", "At a charge of −2, with one unpaired electron and 41% of the atoms' spin on one Sn and one Sb, its nearest Se (at first 2.57 Å away) moves by under 0.05 Å on average, its nearest Sn (at first 2.61 Å away) moves about 0.55 Å inwards, and its 2 nearest Sb (at first 2.63 Å away) move about 0.35 Å inwards. At a charge of −1, its nearest Se (at first 2.57 Å away) moves by under 0.05 Å on average, its nearest Sn (at first 2.61 Å away) moves about 0.35 Å inwards, and its 2 nearest Sb (at first 2.63 Å away) move about 0.35 Å inwards, and one Sb and one Sn have formed a bond of 3.23 Å. At a charge of 0, with one unpaired electron and 31% of the atoms' spin on one Sb, its nearest Se (at first 2.57 Å away) moves about 0.05 Å inwards, its nearest Sn (at first 2.61 Å away) moves about 0.4 Å inwards, and its 2 nearest Sb (at first 2.63 Å away) move about 0.3 Å inwards, and one Sb and one Sn have formed a bond of 3.31 Å. At a charge of +1, one Sb atom nearby moves 1.4 Å towards the site, and then has 1 Ga at 2.73 Å, 1 Sb at 2.90 Å and 1 Sn at 3.00 Å.", "Where a closed shell's last filled and first empty orbitals lay close in energy and were at least partly localised, our DFT code relaxed it in r²SCAN+rVV10 both without spin and as a triplet. For the charge of −1, where they lay 0.35 eV apart, the triplet lies 0.16 eV higher than the closed shell once the spread carriers have moved with the band edges (0.04 eV higher before). So the spin at −1 is unsure in r²SCAN+rVV10. Our DFT code then ran HSE06 on both spins, each held at its own structure in r²SCAN+rVV10. In HSE06 the triplet at −1 is 0.11 eV higher than the closed shell. That is too near for HSE06 to settle the spin. At the closed shell's structure instead, the triplet lies 0.32 eV higher than the closed shell. No state with opposed spins and no net moment was sought.", "At a charge of 0 a carrier has a wide orbital, which in so small a cell gains up to 0.10 eV too much by exchange with itself, so it may be bound that much less.", "At a charge of −1 or above, the vacancy's holes can bond the anions around it in many ways. So further starting structures brought those anions together, or moved one towards the empty site. The most promising new structures, if any, were also relaxed in r²SCAN+rVV10, and count where it finds them clearly lower. A still lower one isn't ruled out. That near the conduction-band bottom, and at so high a charge, (−1/−2) may not lie in the gap at all, given the error of the correction for the cell's size.", "The remaining notes are on the crystal's structure and ground state.", "In r²SCAN+rVV10, a gap as narrow as this crystal's is often half the real one, or less."]}, "run_times": {"this_property": ["Our DFT code, r²SCAN single point, 2 runs (8 atoms): 7 s (75 k-points) and 12 s (200 k-points) on 4 vCPUs (AMD EPYC).", "Our DFT code, r²SCAN single point with band energies, 4 runs (8 atoms, 5×5×5 k-mesh): from 6 s (bands at 4 k-points) to 19 s (bands at 70 k-points) on 4 vCPUs, summing to 44 s.", "Our DFT code, HSE06 single point with band energies (8 atoms, 75 k-points, bands at 2 k-points): 41 s on 16 vCPUs (AMD EPYC).", "Our DFT code, r²SCAN DFPT permittivity and Born charges with their ground state (8 atoms, 75 k-points): 9.6 min on 4 vCPUs (AMD EPYC 9R45).", "Our DFT code, r²SCAN DFPT Γ-point phonons with their ground state (8 atoms, 75 k-points): 12 min on 16 vCPUs (AMD EPYC).", "pydefect, finite-size charge corrections, 44 runs: 2 to 3 s each on 4 vCPUs, summing to 94 s.", "Our DFT code, r²SCAN+rVV10 relaxation of a supercell's atoms, to compare its spins, 2 runs (47 atoms, 1 k-point): 73 s (3 steps) and 4.8 min (spin-polarised, 5 steps) on 4 vCPUs (Intel Xeon).", "Our DFT code, HSE06 single point of a supercell, to compare its spins, 3 runs (47 atoms, 1 k-point): from 3.2 min to 4.8 min (spin-polarised) on 4 vCPUs (Intel Xeon), summing to 12 min.", "Our DFT code, HSE06 single point of the perfect supercell for the step to the valence-band top (48 atoms, 1 k-point): 25 s on 16 vCPUs (Intel Xeon).", "Our DFT code, HSE06 single point with band edges for the step to the valence-band top (8 atoms, 100 k-points): 21 s on 16 vCPUs (Intel Xeon).", "Its runs, timed or not, include those on the perfect crystal, and the semilocal search for the defect's structures."]}}